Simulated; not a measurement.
{"formula": "K3LiPu2S6", "space_group": "C2/m", "property": "effective masses", "method": {"name": "r²SCAN+rVV10 without spin–orbit coupling or phonons, as the bare bands' conductivity masses, averaged over each edge's carriers at 300 K", "program": "The DFT code and BoltzTraP2 26.3.1", "known_error": "We have no test on magnets or on bands as narrow as its electrons', whose masses depend strongly on the functional, and whose real carriers often hop as small polarons."}, "notes": ["A carrier's mass is the harmonic mean over directions.", "The distance to the next band is the least at one k-point, among the states within 0.1 eV of the edge.", "A density-of-states mass is that of one band with both spins which would hold as many carriers.", "The moments are held in their order, which a real crystal may have lost at 300 K. Another order, even of nearly the same energy, can halve or double a heavy mass.", "Values are capped at 50 mₑ. A heavier mass is only rough, and the interpolation's noise can make it far too light.", "In reality an actinide's 5f bands are much changed by spin–orbit coupling and by correlation, which are left out, so the figures for any edge that is made of them are only a rough guide.", "Coordinates of k are in the reciprocal axes of the conventional cell.", "The remaining notes are on the crystal's structure and ground state.", "A partly filled 5f shell has several states in r²SCAN, and a calculation can end in one that is up to 0.1 eV per atom above the lowest, with another gap and another ranking of the magnetic orders.", "r²SCAN puts the filled 5f levels of plutonium too high and the empty ones too low, so the real gap may be much wider than r²SCAN's.", "r²SCAN+rVV10 can choose the wrong magnetic order, or give one to a crystal that really has none."], "caution": "Some of these results are doubtful; see the notes after them.", "values": {"electron_mass_mₑ": 15, "electron_masses_by_direction_mₑ": {"along a": 6.0, "along b": 33, "normal to the ab plane": "over 50"}, "electron_density_of_states_mass_mₑ": 11, "effective_density_of_conduction_states_at_300_K_per_cm3": 9e+20, "conduction_bottom_at": "Γ", "distance_to_the_next_conduction_band_of_its_spin_eV": 0.03, "distance_to_the_conduction_bottom_of_the_other_spin_eV": 1.3, "hole_mass_mₑ": 1.9, "hole_masses_by_direction_mₑ": {"along b": 0.75, "at 3° from the normal to the bc plane": 5.5, "at 3° from c": 12}, "hole_density_of_states_mass_mₑ": 2.0, "effective_density_of_valence_states_at_300_K_per_cm3": 7.1e+19, "valence_top_at": "zone-boundary point k = (0, 1, 0)", "distance_to_the_next_valence_band_of_its_spin_eV": 0.02, "distance_to_the_valence_top_of_the_other_spin_eV": 0.81}, "structure": {"cell": {"a": 6.922, "b": 12.177, "c": 7.563, "beta": 108.02}, "sites": [["K", "2a", 0, 0, 0], ["K", "4g", 0, 0.3412, 0], ["Li", "2d", 0, 0.5, 0.5], ["Pu", "4h", 0, 0.1669, 0.5], ["S", "4i", 0.2208, 0, 0.6977], ["S", "8j", 0.2412, 0.3254, 0.7032]], "relaxed_in": "r²SCAN+rVV10", "starting_structure": "a calculated one from the Alexandria database"}, "ground_state": {"method": "r²SCAN+rVV10", "program": "dft", "energy_above_hull_meV_per_atom": 7, "magnetic_order": "ferromagnetic", "kind_of_order_is_decided_in_this_method": false}, "notes_on_the_results": {"notes": ["Electrons, whose edge lies at Γ: 5.95 mₑ along a, 32.9 along b and 220 normal to the ab plane, with a harmonic mean of 14.8. Their density-of-states mass, that of one band with both spins which would hold as many carriers as all their valleys do, is 10.9 mₑ. At the edge's own wavevector, the next band of its spin lies 0.08 eV higher. Among the states within 0.1 eV of the edge, that vertical distance falls to about 0.03 eV. The other spin's edge lies about 1.30 eV higher.", "The gap of these bands, 0.59 eV, is well under HSE06's, 1.65, so their edges may be other states than the real ones, or have other shapes.", "The remaining notes are on the crystal's structure and ground state.", "The ground state's moments on plutonium are the spins alone, without the orbital moments that spin–orbit coupling brings. The real moments on plutonium, and their order, may be quite different, or they may vanish.", "The magnetic order is undecided, since the lowest states are too close to rank with confidence."]}, "run_times": {"this_property": ["r²SCAN+rVV10 single point with band energies, 7 runs (12 atoms, 160 k-points, spin-polarised): from 52 s (bands at 263 k-points) to 3.7 min (bands at 295 k-points) on 16 vCPUs, summing to 15 min.", "BoltzTraP2, band interpolation and Boltzmann transport (12 atoms, 9 bands, 617 irreducible k-points): 29 s on 4 vCPUs (AMD EPYC).", "Together these used 4.1 vCPU-hours."]}}